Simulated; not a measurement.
{"formula": "Na3P3O6N3H3·H2O", "space_group": "C2", "property": "Seebeck coefficient against doping and temperature", "of": {"carriers": "electrons"}, "method": {"name": "Boltzmann equation at a constant relaxation time, on r²SCAN's bands with spin–orbit coupling", "program": "The DFT code and BoltzTraP2 26.3.1", "known_error": "In our only tests with gaps over 1 eV in r²SCAN, on three oxides and TiCoSb, whose gaps reach 2.2 eV, it fell short of all 14 measured coefficients, typically by a third."}, "notes": ["BoltzTraP2 interpolated the bands from 109 k-points that symmetry leaves distinct, and misses further points near the edges by about 1 meV.", "Each mass is that of one parabolic band with as many electrons and the same conductivity or Seebeck coefficient.", "The values without an axis are for grains of all orientations side by side. In so low a symmetry the axes are the conductivity's principal ones, which are found anew at each doping and temperature.", "While one sign of carrier conducts, the coefficient depends on how the relaxation time changes with energy, and not on its length. The second set of values has scattering in proportion to the density of states, which in doped crystals missed measurements by more, nearly always falling short, and sometimes had the wrong sign.", "The highest power factor is sought among the dopings of 10¹⁷ to 10²¹ per cm³ that give the coefficient the carriers' own sign, and leave the Fermi level within 0.5 eV of the gap.", "Doping only moves the Fermi level in the static crystal's bands, which is crude at 10²¹ per cm³. Phonon drag and polarons are left out, and whether the crystal can be so doped or so heated isn't calculated.", "The remaining notes are on the crystal's structure and ground state.", "The gap in r²SCAN is typically 20 to 30% too narrow, by our tests."], "caution": "Some of these results are doubtful; see the notes after them.", "values": {"net_doping_per_cm3": [1e+18, 1e+19, 1e+20, 1e+21], "seebeck_coefficient_microvolt_per_K": {"300 K": [-411, -220, -72, null], "600 K": [-501, -305, -130, null], "900 K": [-555, -358, -173, null]}, "seebeck_coefficient_with_scattering_by_density_of_states_microvolt_per_K": {"300 K": [-362, -176, -47, null], "600 K": [-452, -258, -92, null], "900 K": [-505, -309, -130, null]}, "seebeck_coefficient_by_axis_microvolt_per_K": {"best conducting": {"300 K": [-411, -220, -72, null], "600 K": [-502, -306, -130, null], "900 K": [-556, -359, -174, null]}, "second": {"300 K": [-411, -219, -71, null], "600 K": [-501, -305, -129, null], "900 K": [-554, -357, -172, null]}, "third": {"300 K": [-411, -219, -72, null], "600 K": [-501, -305, -130, null], "900 K": [-554, -357, -172, null]}}, "conductivity_over_relaxation_time_1e18_per_ohm_m_s": {"300 K": [0.053, 0.52, 5.1, null], "600 K": [0.051, 0.51, 5.0, null], "900 K": [0.05, 0.5, 4.9, null]}, "conductivity_over_relaxation_time_by_axis_1e18_per_ohm_m_s": {"best conducting": {"300 K": [0.055, 0.54, 5.3, null], "600 K": [0.053, 0.53, 5.2, null], "900 K": [0.052, 0.52, 5.1, null]}, "second": {"300 K": [0.053, 0.52, 5.0, null], "600 K": [0.051, 0.51, 4.9, null], "900 K": [0.05, 0.5, 4.8, null]}, "third": {"300 K": [0.051, 0.51, 4.9, null], "600 K": [0.05, 0.49, 4.8, null], "900 K": [0.048, 0.48, 4.7, null]}}, "fermi_level_above_the_conduction_band_bottom_eV": {"300 K": [-0.06, 0.01, 0.14, null], "600 K": [-0.17, -0.05, 0.13, null], "900 K": [-0.31, -0.12, 0.1, null]}, "conductivity_mass_in_electron_masses": {"300 K": [0.54, 0.54, 0.56, null], "600 K": [0.55, 0.55, 0.57, null], "900 K": [0.56, 0.57, 0.58, null]}, "seebeck_mass_in_electron_masses": {"300 K": [0.53, 0.53, 0.53, null], "600 K": [0.53, 0.53, 0.54, null], "900 K": [0.54, 0.54, 0.54, null]}, "highest_power_factor_over_relaxation_time_1e10_W_per_m_K2_s": {"300 K": 3.0, "600 K": 8.4, "900 K": 15}, "doping_at_that_power_factor_per_cm3": {"300 K": 3e+19, "600 K": 1e+20, "900 K": 2e+20}, "seebeck_coefficient_at_that_power_factor_microvolt_per_K": {"300 K": -130, "600 K": -132, "900 K": -131}, "gap_of_these_bands_eV": 5.51}, "structure": {"cell": {"a": 9.814, "b": 12.214, "c": 7.627, "beta": 104.12}, "sites": [["Na", "2a", 0, 0, 0], ["Na", "2a", 0, 0.3001, 0], ["Na", "4c", 0.12, 0.1569, 0.3839], ["Na", "4c", 0.2244, 0.4468, 0.4306], ["P", "4c", 0.1386, 0.5338, 0.8076], ["P", "4c", 0.1451, 0.7758, 0.8291], ["P", "4c", 0.2293, 0.1463, 0.8431], ["O", "2b", 0, 0.3017, 0.5], ["O", "2b", 0, 0.9911, 0.5], ["O", "4c", 0.0186, 0.4523, 0.7657], ["O", "4c", 0.032, 0.8619, 0.792], ["O", "4c", 0.0787, 0.1488, 0.8541], ["O", "4c", 0.224, 0.2937, 0.2368], ["O", "4c", 0.2355, 0.6353, 0.3368], ["O", "4c", 0.2363, 0.0143, 0.2687], ["N", "4c", 0.0708, 0.6575, 0.7418], ["N", "4c", 0.192, 0.7593, 0.0551], ["N", "4c", 0.1916, 0.5385, 0.0345], ["H", "4c", 0.0101, 0.9427, 0.6059], ["H", "4c", 0.0226, 0.3506, 0.6052], ["H", "4c", 0.0368, 0.6585, 0.2972], ["H", "4c", 0.1246, 0.7958, 0.1207], ["H", "4c", 0.1168, 0.507, 0.0929]], "relaxed_in": "r²SCAN", "starting_structure": "a measured one from the Crystallography Open Database"}, "ground_state": {"method": "r²SCAN", "program": "dft", "energy_above_hull_meV_per_atom": 27, "magnetic_order": "none"}, "notes_on_the_results": {"notes": ["The bands have a gap of 5.51 eV, against a gap of 5.51 eV without spin–orbit coupling.", "Within 0.3 eV of their bottom, the conduction bands have minima at Γ (one valley).", "A null Seebeck coefficient at one doping is where the Fermi level would lie over 0.5 eV beyond the gap, which wasn't calculated."]}, "run_times": {"this_property": ["r²SCAN+SOC single point with band energies, 3 runs (42 atoms, 3×3×3 k-mesh): from 85 s (bands at 33 k-points) to 2.6 min (bands at 81 k-points) on 16 vCPUs (Intel Xeon), summing to 5.7 min.", "BoltzTraP2, band interpolation and Boltzmann transport (42 atoms, 24 bands, 109 irreducible k-points): 7 s on 4 vCPUs (AMD EPYC).", "BoltzTraP2, band interpolation and search for valleys (42 atoms, 24 bands, 109 irreducible k-points): 3 s on 4 vCPUs (AMD EPYC).", "Together these used 92 vCPU-minutes."]}}